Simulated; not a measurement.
{"formula": "NbTe2I2", "space_group": "C2/m", "property": "electric field gradients and quadrupole couplings", "method": {"name": "r²SCAN+rVV10", "program": "dft", "known_error": "In our tests on 74 crystals, 83 quadrupole couplings of various elements lay typically 10% from the measured ones, and within 25% four times in five, though small ones can be far off."}, "notes": ["The gradients are for atoms at rest. Vzz is the tensor's principal value of largest size. A coupling is the size of eQVzz/h, for the isotope's tabulated quadrupole moment Q (Stone, IAEA, INDC(NDS)-0833, 2021). A site's number counts its element's sites in the structure's order.", "Spin–orbit coupling is left out, which can move the gradients at and beside Te and I. In our tests it moved some heavy elements' by next to nothing, and Bi's in Bi₂Se₃ by over half."], "caution": "Some of these results are doubtful; see the notes after them.", "values": {"sites": {"Nb": {"Vzz_1e21_V_per_m2": 8.16, "asymmetry": 0.26, "isotope": "93Nb", "quadrupole_coupling_size_MHz": 63.1, "highest_NQR_line_MHz": 10.5}, "Te1": {"Vzz_1e21_V_per_m2": 49.5, "asymmetry": 0.23}, "Te2": {"Vzz_1e21_V_per_m2": 57.5, "asymmetry": 0.19}, "I": {"Vzz_1e21_V_per_m2": -39.4, "asymmetry": 0.88, "Vzz_axis": "at 88° to its shortest bond (to Nb)", "isotope": "127I", "quadrupole_coupling_size_MHz": 656, "highest_NQR_line_MHz": 177}}}, "structure": {"cell": {"a": 7.287, "b": 12.672, "c": 7.79, "beta": 113.12}, "sites": [["Nb", "4g", 0, 0.1222, 0], ["Te", "4i", 0.1369, 0, 0.3348], ["Te", "4i", 0.3519, 0, 0.1278], ["I", "8j", 0.2201, 0.2105, 0.7701]], "relaxed_in": "r²SCAN+rVV10", "starting_structure": "a calculated one, made by putting other elements into a structure from the Materials Project or the Crystallography Open Database and relaxing it with the learned potential PET-OMat"}, "ground_state": {"method": "r²SCAN+rVV10", "program": "dft", "energy_above_hull_meV_per_atom": 23, "magnetic_order": "none"}, "notes_on_the_results": {"notes": ["By Löwdin's projections, I's p orbital along the axis of Vzz holds 1.92 electrons, and the two across it 1.66 each on average. These counts move charge from anions to cations, so they compare only between sites with like neighbours, and to about 0.03 electron. In our tests such counts followed large changes of a gradient, but not always those of about 10%.", "Where the asymmetry is near 1, Vzz's sign and axis say little.", "The remaining notes are on the crystal's structure and ground state.", "At its size, the gap in r²SCAN+rVV10 is typically 20 to 40% too narrow, by our tests, and can be under half the real one."]}, "run_times": {"this_property": ["r²SCAN+rVV10 single point with electric field gradients (10 atoms, 5×5×5 k-mesh): 9 s on 16 vCPUs (Intel Xeon).", "r²SCAN+rVV10 single point (10 atoms, 5×5×5 k-mesh): 12 s on 16 vCPUs (Intel Xeon).", "Together these used 5.6 vCPU-minutes."]}}